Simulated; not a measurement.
{"formula": "YPdAu2", "space_group": "Fmmm", "property": "orbital make-up of the electronic states", "method": {"name": "r²SCAN, with Löwdin's projections of the states", "program": "our DFT code", "known_error": "In our tests on 61 crystals, our DFT code and VASP agreed within 0.05 eV on a centre and 1 point on a share nine times in ten, but another choice of orbitals often changes a share by 10 to 60% of itself, and typically moves a centre by 0.1 eV, or by 0.3 for an early metal's d and 0.7 for a metal's p."}, "notes": ["Our DFT code projects the states on free atoms' orbitals, made orthogonal by Löwdin's method, and our own script averages over energy, so counts and shares are approximate.", "A shell's centre is the mean energy of the middle 80% of its filled states, over all its element's atoms, and its marks are the means around their 10% and 90% points. Its count includes its share of the bonds, so a formally empty shell has one too.", "Energies are from the Fermi level, and states are counted down to −12 eV, or −17 for Y 4d. A shell may have gaps between its marks, so its centre is a mean and needn't be a level. Weight in a distant band can pull a mark far out, and the centre too.", "Densities of states are of both spins, and are converged to about 5%, except beside narrow peaks and in dips. Those at the Fermi level are averaged over about 0.1 eV, so beside a steep edge they take in its tail.", "The d shell of Y is wide enough to take in part of the neighbours' states, so its weight in the filled states and at the Fermi level can be too high.", "These states are calculated without spin–orbit coupling, which would split Au 5d."], "caution": "Some of these results are doubtful; see the notes after them.", "values": {"filled_shells": {"Y 4d": {"electrons_per_atom": 2.2, "centre_eV": -3.25, "lower_mark_eV": -6.0, "upper_mark_eV": -0.4}, "Pd 4d": {"electrons_per_atom": 9.4, "centre_eV": -2.96, "lower_mark_eV": -5.0, "upper_mark_eV": -1.9}, "Au 5d": {"electrons_per_atom": 9.6, "centre_eV": -4.84, "lower_mark_eV": -6.0, "upper_mark_eV": -3.0}}, "states_at_the_fermi_level_per_eV_per_atom": 0.33, "mean_states_per_eV_per_atom_in_ranges_from_the_fermi_level": {"−1.5 to 0 eV": 0.31, "−0.3 to 0 eV": 0.33, "0 to 0.3 eV": 0.32, "0 to 1.5 eV": 0.37}, "shares_at_the_fermi_level_percent": {"Y 4d": 39, "Pd 4d": 10, "Au 5d": 9, "the rest": 42}, "states_at_the_fermi_level_per_eV_per_atom_of_its_element": {"Y 4d": 0.51, "Pd 4d": 0.13, "Au 5d": 0.056}}, "structure": {"cell": {"a": 5.656, "b": 6.074, "c": 8.753}, "sites": [["Y", "4a", 0, 0, 0], ["Pd", "4b", 0, 0, 0.5], ["Au", "8f", 0.25, 0.25, 0.25]], "relaxed_in": "r²SCAN", "starting_structure": "a calculated one from the Alexandria database"}, "ground_state": {"method": "r²SCAN", "program": "our DFT code", "energy_above_hull_meV_per_atom": 27, "magnetic_order": "none"}, "notes_on_the_results": {"notes": ["Within 1.5 eV of the Fermi level the density of states, per eV and atom and averaged over about 0.1 eV, is highest (0.49) at the lower end of that range. Within 1.5 eV of the Fermi level it is lowest (0.26) at −1.05 eV.", "The rest of the states lies in shells that aren't named, such as most elements' outer s, or in no orbital, as between the atoms. At the Fermi level it is so large that the named shells are a poor description. Most metals' empty p shells aren't projected on, so their neighbours' counts and shares take in part of that weight."]}, "run_times": {"this_property": ["Our DFT code, r²SCAN single point with density of states (4 atoms, 10×10×10 k-mesh, 18×18×18 k-mesh for the density of states): 26 s on 16 vCPUs (Intel Xeon)."]}}